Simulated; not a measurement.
{"formula": "Hf3Ni5", "space_group": "Cmcm", "property": "Bader charges", "method": {"name": "r²SCAN, with Bader's analysis of the density", "program": "our DFT code", "known_error": "In our tests on over 100 crystals, our DFT code's and VASP's mean charges of an element differed by 0.01 e in the median, and by about 0.3 e at most, in perchlorates, where our DFT code's match a calculation with all the electrons."}, "notes": ["Sites are numbered by element in the order of the structure's list, and are given only where an element's atoms differ by 0.05 e or more.", "A Bader charge is not an oxidation state: in a salt it's usually smaller, and in an alloy it also counts how the atoms share the space.", "Our own script averages the atoms' charges, and gives any maximum of the density on a bond between two like atoms of a non-metal or metalloid to those atoms.", "Electrons between the atoms, as in an electride, count as an atom's unless the density has a maximum there.", "The values leave out spin–orbit coupling."], "values": {"mean_charges_e": {"Hf": 1.59, "Ni": -0.95}, "charges_of_unlike_sites_e": {"Ni1": -0.78, "Ni2": -1.05, "Ni3": -0.94}, "mean_basin_volumes_Å3": {"Hf": 13.4, "Ni": 14.9}}, "structure": {"cell": {"a": 8.202, "b": 6.35, "c": 8.823}, "sites": [["Hf", "4c", 0, 0.1457, 0.25], ["Hf", "8e", 0.2983, 0, 0], ["Ni", "4c", 0, 0.5453, 0.25], ["Ni", "8f", 0, 0.1766, 0.5558], ["Ni", "8g", 0.2158, 0.7942, 0.25]], "relaxed_in": "r²SCAN", "starting_structure": "a calculated one from the Alexandria database"}, "ground_state": {"method": "r²SCAN", "program": "our DFT code", "energy_above_hull_meV_per_atom": 40, "magnetic_order": "none"}, "run_times": {"this_property": ["Our DFT code, r²SCAN single point with Bader charges (16 atoms, 360 k-points): 29 s on 16 vCPUs (AMD EPYC)."]}}